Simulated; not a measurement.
{"formula": "Mg2In4Ga", "space_group": "P1", "property": "orbital make-up of the electronic states", "method": {"name": "r²SCAN, with Löwdin's projections of the states", "program": "our DFT code", "known_error": "In our tests on 61 crystals, our DFT code and VASP agreed within 0.05 eV on a centre and 1 point on a share nine times in ten, but another choice of orbitals often changes a share by 10 to 60% of itself, and typically moves a centre by 0.1 eV, or by 0.3 for an early metal's d and 0.7 for a metal's p."}, "notes": ["Our DFT code projects the states on free atoms' orbitals, made orthogonal by Löwdin's method, and our own script averages over energy, so counts and shares are approximate.", "A shell's centre is the mean energy of the middle 80% of its filled states, over all its element's atoms, and its marks are the means around their 10% and 90% points. Its count includes its share of the bonds, so a formally empty shell has one too.", "Energies are from the Fermi level, and states are counted down to −17 eV. A shell may have gaps between its marks, so its centre is a mean and needn't be a level. Weight in a distant band can pull a mark far out, and the centre too.", "Densities of states are of both spins, and are converged to about 5%, except beside narrow peaks and in dips. Those at the Fermi level are averaged over about 0.1 eV, so beside a steep edge they take in its tail.", "The rest of the states lies in shells that aren't named, such as most elements' outer s, or in no orbital, as between the atoms. Most metals' empty p shells aren't projected on, so their neighbours' counts and shares take in part of that weight.", "These states are calculated without spin–orbit coupling, which would split In 5p."], "structure": {"cell": {"a": 6.449, "b": 7.147, "c": 7.675, "alpha": 70.56, "beta": 89.58, "gamma": 76.71}, "sites": [["Mg", "1a", 0, 0, 0], ["Mg", "1a", 0.0821, 0.6991, 0.4406], ["Mg", "1a", 0.2211, 0.1408, 0.295], ["Mg", "1a", 0.577, 0.7043, 0.4399], ["In", "1a", 0.2885, 0.8383, 0.717], ["In", "1a", 0.3657, 0.564, 0.1407], ["In", "1a", 0.4357, 0.2921, 0.58], ["In", "1a", 0.4913, 1.0081, 0.0029], ["In", "1a", 0.7349, 0.1163, 0.2994], ["In", "1a", 0.7945, 0.8241, 0.7336], ["In", "1a", 0.8646, 0.5635, 0.1562], ["In", "1a", 0.935, 0.2869, 0.5881], ["Ga", "1a", 0.142, 0.4066, 0.8805], ["Ga", "1a", 0.6602, 0.41, 0.8719]], "relaxed_in": "r²SCAN", "starting_structure": "a calculated one from the Alexandria database"}, "values": {"filled_shells": {"In 5s": {"electrons_per_atom": 1.3, "centre_eV": -4.96, "lower_mark_eV": -8.7, "upper_mark_eV": -1.1}, "In 5p": {"electrons_per_atom": 2.2, "centre_eV": -3.43, "lower_mark_eV": -7.7, "upper_mark_eV": -0.6}, "Ga 4s": {"electrons_per_atom": 1.4, "centre_eV": -5.15, "lower_mark_eV": -9.1, "upper_mark_eV": -1.1}, "Ga 4p": {"electrons_per_atom": 2.0, "centre_eV": -3.56, "lower_mark_eV": -7.9, "upper_mark_eV": -0.6}}, "states_at_the_fermi_level_per_eV_per_atom": 0.37, "mean_states_per_eV_per_atom_in_ranges_from_the_fermi_level": {"−1.5 to 0 eV": 0.39, "−0.3 to 0 eV": 0.39, "0 to 0.3 eV": 0.39, "0 to 1.5 eV": 0.42}, "shares_at_the_fermi_level_percent": {"In 5p": 49, "In 5s": 19, "Ga 4p": 12, "Ga 4s": 5, "the rest": 15}, "states_at_the_fermi_level_per_eV_per_atom_of_its_element": {"In 5s": 0.12, "In 5p": 0.32, "Ga 4s": 0.12, "Ga 4p": 0.31}}, "ground_state": {"method": "r²SCAN", "program": "our DFT code", "energy_above_hull_meV_per_atom": 72, "magnetic_order": "none"}, "notes_on_the_results": {"notes": ["Within 1.5 eV of the Fermi level the density of states, per eV and atom and averaged over about 0.1 eV, is highest (0.44) at +1.15 eV. Within 1.5 eV of the Fermi level it is lowest (0.37) at −1.35 eV."]}, "run_times": {"this_property": ["Our DFT code, r²SCAN single point with density of states (14 atoms, 180 k-points, 990-point k-mesh for the density of states): 4.0 min on 16 vCPUs (AMD EPYC)."]}}